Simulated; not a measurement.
{"step": "RhCp(CO)2* → Rh(cyclo[CCHCHCHCH])(CO)2* + H*", "covered_by": "O*, 14 in the cell, or 7.9 a nm²", "abbreviations": {"Cp": "cyclopentadienyl, C5H5"}, "face": "Rh(211)", "about": "Part of a network of reactions for the thermal atomic layer deposition of Rh on itself. The slab was cut from the crystal at rev-vdW-DF2's lattice (a = 3.811 Å), and is 8.4 Å thick, with its lowest 50% of atoms held. It has (111) terraces three atoms wide, between (100) steps. In rev-vdW-DF2's tests of this slab with Cl, CO and an adatom, a finer k-mesh than the energies' moved an energy of adsorption by up to 0.02 eV (1.3%), a wider cell (where the site was the same) by 0.006 eV (0.4%), and more held layers by 0.03 eV (1.7%), where the percentages are of those energies' mean size. The clean slab has no moment in rev-vdW-DF2, but r²SCAN+rVV10 has a magnetic state that is 2 meV an atom lower, which isn't used.", "method": "Plane-wave PAW DFT in our DFT code. rev-vdW-DF2 made the structures and vibrations, from starts that learned potentials proposed, and r²SCAN+rVV10, optB88-vdW and RPBE are single points on those structures. optB88-vdW is close kin to rev-vdW-DF2, so their agreement shows little. RPBE has no dispersion, so it binds large fragments too weakly, to the slab and to each other. A star marks what is adsorbed. Energies are electronic, with no zero-point energy unless they say so. PET-MAD ran with D3 dispersion. The slab is Rh120, with its lowest 60 atoms held, in a cell of 1.78 nm² by 25 Å, with a dipole correction. Its k-mesh is 2×2 shifted for structures and 2×2 shifted for energies, which are extrapolated from a Gaussian smearing of 0.2 eV. Each energy had a search for lower electronic states. rev-vdW-DF2's also tested for a magnet, and the other methods have spin only where it found one. In a bond or a structure the slab's atoms are marked (s) and the layer's (l), and z is from the slab's highest atom under the layer alone. Atoms count as bonded within 1.22 times the sum of their covalent radii plus 0.1 Å, and hollows of different stacking aren't told apart. Wavenumbers are with the slab held still, so by the reduced mass the stretch of a bond to one of its atoms is too low, by up to about half where that atom is much the lighter. The layer is held still too, so the stretch of a heavy atom's bond to one of its light atoms can be several times too low. The layer's copies are spectators, and whatever the equation names is added to them. Every structure has that same count, which stay whole on the slab but are arranged anew, and its energy is taken against the layer alone, as its own search arranged it, which needn't be the lowest way. What is added can squeeze the spectators into the rest of a small cell, which can cost more than on a wide face at this coverage. Only a metal atom that is added, bare or in a complex, may bond to spectators, and not if one of its ligands is their like. Any other bond to one counts as another species, and so as another step. Whether such a layer would form, or last at a process's temperature, isn't tested here. Each reactant and product is at its lowest found, in a cell of its own with the whole layer. But RhCp(CO)2* was sought by landing the free molecule, so a lower form may lie behind a barrier. A path may pass through such a form, and the values still count from the given one.", "the_layer_alone_in_rev-vdW-DF2": {"copies_by_their_bonds": {"O to 3 Rh": 13, "O to 2 Rh": 1}}, "search": "The learned potential PET-MAD began 18 scans and 40 guesses with the bonds half made, tried tops in 64 further arrangements of the spectators, and refined the lowest. A further search put DFT's top on the clean face among the spectators. DFT tried only the lowest few paths, and a lower one may exist. Moves between sites, of the spectators too, are taken to be faster than the step.", "known_errors": ["Against 15 barriers of small molecules on Ru, Rh, Ir and NiAl, derived from measurements (three are those of functionals that match molecular beams, one of them RPBE), the mean absolute error was 0.41 eV (46% of the mean size) in rev-vdW-DF2, 0.50 (55%) in r²SCAN+rVV10, 0.35 (39%) in optB88-vdW and 0.16 (18%) in RPBE. On average rev-vdW-DF2 put the 7 from the gas 0.56 eV (77%) too low, the 5 splittings on the surface 0.29 eV (31%) too low and the 3 recombinations 0.28 eV (22%) too high. In rev-vdW-DF2, 29 differences between them of over 0.2 eV (0.87 on average) were 58% off, and 86% had the right sign. So rev-vdW-DF2 missed our pass mark (0.2 eV and 25%, with differences under 50% off and 85% right in sign). RPBE met it. Trends between faces are barely tested. No measured case had a halogen, a precursor or a large ligand, or was on Mo or a silicide.", "In all 26 whole reactions that were checked against tabulated enthalpies (of metal halides, carbonyls and RuO₄), all four methods put the way from the gaseous precursor to the film too far uphill, by a mean 1.6 to 1.9 eV a molecule (47% to 57% of the mean size). Their spread doesn't show this error, and how it's shared among the steps is unknown.", "That check is of clean faces. Among spectators only two values were checked, water's binding among O on Ru and CO's barrier to burning among O on Rh (with 0.44 of a layer, against the measured 0.5), and the mean absolute error was 0.18 eV (20% of the mean size) in rev-vdW-DF2, 0.33 (37%) in r²SCAN+rVV10, 0.18 (21%) in optB88-vdW and 0.27 (30%) in RPBE. These are too few for a pass.", "A lower arrangement may exist. A fragment that is no step's reactant has seldom had such a start.", "Of 161 random states and tops on covered faces, a search twice as long from another seed found one lower by over 0.1 eV for 29 (18%), by 1.12 eV at most, and only a higher one for 25. It found one for 1 of the 2 that had none.", "In 14 random cases with no spin in the narrower cells, VASP's r²SCAN+rVV10 gave the saddles' heights over their two ends within 0.008 eV of this program's on average (1.0% of their mean size), and 0.04 eV at worst."], "outcome": "The top is a saddle that was converged on DFT's forces, with a negative curvature along its mode. DFT relaxations from its two sides gave the structures before and after it. Those could stop at 0.05 eV/Å, so either may be a shelf and no true minimum.", "top_above_the_reactants_eV": {"covered": {"rev-vdW-DF2": 0.8, "r²SCAN+rVV10": 0.9, "optB88-vdW": 0.76, "RPBE": 1.01, "range": "0.25 eV, 29% of their mean size (0.14 eV without RPBE)"}, "clean": {"rev-vdW-DF2": 0.51, "r²SCAN+rVV10": 0.52, "optB88-vdW": 0.56, "RPBE": 0.59}}, "top_above_the_free_molecule_eV": {"covered": {"rev-vdW-DF2": -1.34, "r²SCAN+rVV10": -1.95, "optB88-vdW": -1.24, "RPBE": 1.44, "range": "3.39 eV, 227% of their mean size (0.71 eV without RPBE)", "signs": "differ, but only by RPBE's"}, "clean": {"rev-vdW-DF2": -4.29, "r²SCAN+rVV10": -4.85, "optB88-vdW": -4.08, "RPBE": -1.98}}, "rise_of_the_top_from_the_clean_face_eV": {"rev-vdW-DF2": 2.95, "r²SCAN+rVV10": 2.9, "optB88-vdW": 2.84, "RPBE": 3.43, "range": "0.59 eV, 19% of their mean size (0.11 eV without RPBE)", "signs": "agree"}, "entrance": "PET-MAD pressed the molecule through the layer onto the slab and lifted it off in several ways, and DFT relaxed only the highest point of the lowest one or two, with the height of its centre held and springs that keep its bonds from stretching far, which can raise it. A point whose layer then moved by over 0.8 Å is passed over, so the easiest way in may be lower. It lay 3.3 Å from the slab, and at -0.62 eV against the free molecule in rev-vdW-DF2. So no clear barrier over the gas was seen, but the potential may hide one further in. The layer moved by up to 0.3 Å in that relaxation, so a point further in may lie higher.", "rates": {"about": "By transition-state theory, at kT/h over the highest in free energy of the top and the two sides, with no tunnelling, diffusion or count of equivalent paths. Where two fragments meet, a constant is per site, and is to be multiplied by both coverages. The adsorbate's atoms vibrate harmonically on a rigid slab, with imaginary modes and those under 50 cm⁻¹ raised to that, which understates the entropy of what is loosely bound. They leave out the layer's own vibrations and the entropy of its arrangements. The products apart have no energy here, so no rise to them is counted.", "°C": [200, 300, 400], "forward": {"rev-vdW-DF2_zero_point_change_to_the_top_eV": -0.1, "rev-vdW-DF2_prefactor_over_the_top_at_300_°C_per_s": "9.2e+12", "log10_rate_constant_per_s": {"rev-vdW-DF2": [5.4, 6.8, 7.8], "r²SCAN+rVV10": [4.3, 5.9, 7.0], "optB88-vdW": [5.8, 7.1, 8.0], "RPBE": [3.2, 5.0, 6.2], "range": [2.6, 2.1, 1.8], "range_without_RPBE": [1.5, 1.2, 1.0]}}, "from_the_gas": {"about": "Of an ideal gas that is trapped at every collision, and then either leaves or takes this step, on 15 sites a nm². It assumes a free way to where the path begins, which may be a ready hole in the layer, so the real chance may be orders of magnitude lower.", "collisions_per_site_and_s_at_10_Pa": [5400.0, 4900.0, 4500.0], "log10_chance_per_collision_if_the_way_in_is_free": {"rev-vdW-DF2": [0.0, 0.0, 0.0], "r²SCAN+rVV10": [0.0, 0.0, 0.0], "optB88-vdW": [0.0, 0.0, 0.0], "RPBE": [-20.7, -18.1, -16.3], "range": [20.7, 18.1, 16.3], "range_without_RPBE": [0.0, 0.0, 0.0]}}}, "in_rev-vdW-DF2": {"apart": {"RhCp(CO)2*": "Rh to 5 Rh; C to 1 Rh (×7)"}, "along_the_path": {"before": {"eV_against_the_top_on_the_structures_mesh": -0.58, "parting_C6–H7_Å": 1.12, "bonded": "Rh to 5 Rh; C to 2 Rh; C to 1 Rh (×2)"}, "top": {"eV_against_the_top_on_the_structures_mesh": 0.0, "parting_C6–H7_Å": 1.69, "bonded": "Rh to 5 Rh; C to 2 Rh; H to 1 Rh; C to 1 Rh (×2)"}, "after": {"eV_against_the_top_on_the_structures_mesh": -0.19, "parting_C6–H7_Å": 2.74, "bonded": "Rh to 5 Rh; C to 2 Rh; H to 2 Rh; C to 1 Rh (×2)"}}, "at_the_top": {"bonds_to_the_slab_Å": {"Rh1–Rh(s)": [2.65, 2.68, 2.72, 2.73, 2.8], "C6–Rh(s)": [2.07, 2.11], "H7–Rh(s)": [1.59], "C12–Rh(s)": [2.02], "C14–Rh(s)": [2.06]}, "own_bonds_Å": {"Rh1–C2": 2.42, "Rh1–C4": 2.17, "C2–C4": 1.42, "C4–C6": 1.49, "C6–C8": 1.46, "C2–C10": 1.44, "C8–C10": 1.38, "Rh1–C12": 2.0, "C12–O13": 1.17, "Rh1–C14": 1.96, "C14–O15": 1.18}, "bader_charge_e": -0.09, "bader_charges_e": {"Rh1": 0.32, "C2": -0.06, "C4": -0.1, "C6": -0.19, "C8": -0.01, "C10": -0.01, "C12": 0.87, "O13": -1.07, "C14": 0.85, "O15": -1.08}, "work_function_eV": {"the_layer_alone": 5.82, "with_it": 5.49}, "wavenumbers_cm-1": "638i 69 88 95 104 124 133 160 192 210 216 255 260 362 370 374 393 426 460 468 557 585 620 739 785 802 812 853 898 964 1027 1052 1096 1118 1247 1313 1358 1434 1811 1846 1940 3103 3120 3131 3141", "to_the_nearest_spectators_Å": ["H5–O(l) 2.27", "H7–O(l) 2.51", "C14–O(l) 2.94"], "structure_Å": "Rh1 0.00 0.00 0.69; C2 -0.58 0.90 2.86; H3 0.30 0.66 3.46; C4 -0.60 1.80 1.76; H5 0.17 2.54 1.55; C6 -2.03 1.99 1.39; H7 -1.94 3.66 1.13; C8 -2.80 1.36 2.45; H9 -3.89 1.34 2.50; C10 -1.94 0.65 3.27; H11 -2.23 -0.03 4.06; C12 -0.29 -1.84 1.44; O13 0.10 -2.50 2.33; C14 1.88 0.29 1.19; O15 2.55 0.43 2.14; Rh(s) 0.26 -1.41 -1.71; Rh(s) -0.30 1.17 -1.74; Rh(s) 2.13 0.35 -0.86; Rh(s) -2.44 0.66 -0.20; Rh(s) -1.67 -2.04 -0.03; Rh(s) -2.91 3.20 -0.04; O(l) 0.12 4.14 -0.06; O(l) -4.35 4.27 0.82; O(l) 3.84 -1.85 0.71"}}, "notes": ["In RPBE the reactant lies above the free molecule at this structure, so barriers and rates from that state mean little there."], "doubts": ["Some of these results are doubtful; see the notes after them."], "notes_on_the_results": {"doubts": ["RhCp(CO)2* has a ring that lies on the surface, and holds its Rh by only one carbon, so it's well on the way to splitting.", "RhCp(CO)2* on the clean face is 0.55 eV higher in rev-vdW-DF2 in the lowest pose found with no bond past the usual limit.", "On PET-MAD 20 of 112 starts of RhCp(CO)2* on the clean face broke up, so it may split as it lands. Its state is only the lowest that stayed whole."]}, "run_times": ["a search for a fragment's layers with the learned potential PET-MAD (160 atoms): 5,590 s on 16 vCPUs (Intel Xeon).", "anneals by molecular dynamics, and relaxations with a learned potential, and not DFT (134 atoms): 45 s on one shared H100.", "relaxations with a learned potential, and not DFT (134 atoms): 1 s on one shared H100.", "rev-vdW-DF2 relaxation of a slab in our DFT code, 5 runs (134 atoms): 175 to 1,100 s each on 16 vCPUs (AMD EPYC, Intel Xeon).", "rev-vdW-DF2 single point on a slab in our DFT code, with a search for lower electronic states, 4 runs (134 to 149 atoms): 62 to 1,194 s each on 16 vCPUs (AMD EPYC, Intel Xeon).", "a search for a fragment's poses with the learned potential PET-MAD (135 atoms): 2,460 s on 16 vCPUs (AMD EPYC).", "a search for a step's saddles with the learned potential PET-MAD, 3 runs (135 to 149 atoms): 672 to 2,604 s each on 16 vCPUs (AMD EPYC, Intel Xeon).", "a search for a fragment's poses among spectators with the learned potential PET-MAD (149 atoms): 2,529 s on 16 vCPUs (Intel Xeon).", "rev-vdW-DF2 search for a saddle and its ends in our DFT code, with the learned potential PET-MAD choosing the steps (149 atoms): 1,795 s on 16 vCPUs (AMD EPYC).", "r²SCAN+rVV10 single point on a slab in our DFT code, with a search for lower electronic states, 2 runs (134 to 149 atoms): 462 to 736 s each on 16 vCPUs (Intel Xeon).", "optB88-vdW single point on a slab in our DFT code, with a search for lower electronic states, 2 runs (134 to 149 atoms): 95 to 156 s each on 16 vCPUs (AMD EPYC, Intel Xeon).", "RPBE single point on a slab in our DFT code, with a search for lower electronic states, 2 runs (134 to 149 atoms): 96 to 117 s each on 16 vCPUs (AMD EPYC).", "rev-vdW-DF2 force constants of an adsorbate by finite differences in our DFT code, 3 runs (149 atoms): 1,860 to 5,338 s each on 16 vCPUs (AMD EPYC, Intel Xeon)."]}